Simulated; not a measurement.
{"formula": "C10H6N4O4S2", "space_group": "P2_1/c", "property": "relaxed structure and formation energy", "method": {"name": "r²SCAN+rVV10", "program": "dft", "known_error": "On molecular and organic crystals with hydrogen in our tests, none with a Hubbard U, it put 14 formation energies 0.1 eV per atom below their measured enthalpies, and made volumes 5% too small, on average. Its competing phases and elements may have used any of our builds. Put on one zero, their energies agreed within 0.13 meV per atom in nine of ten, but about one magnetic run in fifty ended in another state."}, "notes": ["The hull is built from a list of measured and predicted phases of these elements, in the same method. Most of those were relaxed by a learned potential and then loosely by DFT, which in a few left the potential's cell as it was.", "The formation energy leaves out zero-point energy, which matters with so much hydrogen.", "The cohesive energy is relative to free atoms, and not to free molecules.", "An organic compound can lie far above the hull and still keep, since its bonds change only over high barriers.", "The groups are judged by their atoms' distances, and leave out bonds to metals.", "A label such as C1 counts that element's sites, in the structure's order.", "The formation energy is relative to graphite, H₂ molecules, O₂ molecules, N₂ molecules and orthorhombic S₈.", "Our list of phases has no other structure of this formula, so none was compared."], "caution": "Some of these results are doubtful; see the notes after them.", "structure": {"cell": {"a": 5.117, "b": 6.039, "c": 18.602, "beta": 105.33}, "sites": [["C", "4e", 0.04, 0.1553, 0.3602], ["C", "4e", 0.0476, 0.7372, 0.0794], ["C", "4e", 0.0748, 0.0372, 0.673], ["C", "4e", 0.2738, 0.1366, 0.6453], ["C", "4e", 0.3533, 0.0428, 0.5862], ["H", "4e", 0.0145, 0.1094, 0.7192], ["H", "4e", 0.1937, 0.2418, 0.3408], ["H", "4e", 0.5081, 0.12, 0.5645], ["O", "4e", 0.3075, 0.0712, 0.2261], ["O", "4e", 0.4126, 0.5847, 0.3432], ["N", "4e", 0.2405, 0.6426, 0.0533], ["N", "4e", 0.3977, 0.1606, 0.1783], ["S", "4e", 0.1155, 0.0235, 0.9627]], "relaxed_in": "r²SCAN+rVV10", "before_relaxation": {"source": "a measured one from the Crystallography Open Database", "space_group": "P2_1/c", "cell": {"a": 5.261, "b": 6.044, "c": 19.276, "beta": 102.98}, "sites": [["C", "4e", 0.0355, 0.1634, 0.3615], ["C", "4e", 0.0485, 0.7418, 0.0788], ["C", "4e", 0.0802, 0.0239, 0.6719], ["C", "4e", 0.2747, 0.1227, 0.6447], ["C", "4e", 0.3489, 0.0362, 0.5858], ["H", "4e", 0.0298, 0.0821, 0.7114], ["H", "4e", 0.1661, 0.2363, 0.345], ["H", "4e", 0.4802, 0.1061, 0.5688], ["O", "4e", 0.3137, 0.0896, 0.2255], ["O", "4e", 0.4116, 0.6042, 0.342], ["N", "4e", 0.2365, 0.646, 0.0526], ["N", "4e", 0.3992, 0.1766, 0.1783], ["S", "4e", 0.1125, 0.0215, 0.9628]]}}, "values": {"formation_energy_eV_per_atom": -0.011, "energy_above_hull_meV_per_atom": 475, "cohesive_energy_eV_per_atom": 4.93, "band_gap_eV": 1.44, "gap_is_direct": true, "least_direct_gap_eV": 1.44, "density_g_per_cm3": 1.86, "volume_Å3_per_atom": 10.66, "magnetic_order": "none", "covalent_groups_of_non_metals_per_formula_unit": {"C10H6N4O4S2": 1}, "dimensions_of_bonding": 0, "is_polar": false, "nearest_neighbours_Å": {"C–H": 1.08, "O–N": 1.23, "C–N": 1.33, "C–C": 1.37, "C–S": 1.75}, "neighbours": {"C1 and C3": "1 H at 1.08 Å and 2 C at 1.37 to 1.40 Å (C–C–C 118°)", "C2": "1 N at 1.34 Å, 1 C at 1.40 Å (N–C–C 124°) and 1 S at 1.75 Å", "C4": "2 C at 1.39 Å and 1 N at 1.44 Å", "C5": "1 H at 1.08 Å, 1 N at 1.33 Å and 1 C at 1.39 Å (N–C–C 122°)", "H1, H2 and H3": "1 C at 1.08 Å", "O1 and O2": "1 N at 1.23 Å", "N1": "2 C at 1.33 and 1.34 Å (118° apart)", "N2": "2 O at 1.23 Å (123° apart) and 1 C at 1.44 Å", "S": "1 C at 1.75 Å and 1 S at 2.07 Å (C–S–S 97°)"}, "lowest_mixture_of_other_formulas": [{"formula": "C3H3O3N3", "space_group": "C2/c", "share_of_atoms": 0.308, "formation_energy_eV_per_atom": -0.711, "structure_is_from": "the Materials Project"}, {"formula": "C", "share_of_atoms": 0.308}, {"formula": "(NH4)2SO4", "space_group": "Pna2_1", "share_of_atoms": 0.288, "formation_energy_eV_per_atom": -0.92, "structure_is_from": "the Materials Project"}, {"formula": "S", "share_of_atoms": 0.058}, {"formula": "N2", "space_group": "P4_2/mnm", "share_of_atoms": 0.038, "formation_energy_eV_per_atom": -0.047, "structure_is_from": "the Materials Project"}], "energy_above_that_mixture_meV_per_atom": 475}, "measured": ["Measured at an unlisted temperature: a = 5.261 Å, b = 6.044 Å, c = 19.276 Å and β = 102.98° (Brito et al., Acta Crystallographica E, 2007; COD 2214822). The relaxed volume is 7.2% smaller. In the measured cell, the relaxed fractional coordinates put every atom but H within 0.12 Å of its measured place, and every H within 0.25 Å. A measured place of H is often rough, above all where it was found with X-rays, which hardly see H and put it too near the atom that it is bonded to."], "notes_on_the_results": {"notes": ["DFT reaches this structure both by itself and after a learned potential has taken the relaxation's first steps. No distortion of lower symmetry was looked for, except any that an order of spins or orbitals brings, so the crystal may be unstable against one.", "Its volume ends 7% smaller than in the measured structure from which it began. The calculation leaves out thermal and zero-point expansion.", "The strongest bonds, judged by their lengths, form separate C₁₀H₆O₄N₄S₂ groups, and the shortest contact between those is H–O at 2.35 Å. Between atoms other than H it is C–O at 3.03 Å.", "No moments survive from a start with parallel spins.", "The band gap is direct, at the zone-boundary point k = (0.5, 0, 0). Here k is in the reciprocal axes of the conventional cell.", "In our tests on crystals of molecules, so narrow a gap in r²SCAN+rVV10 was typically 25 to 40% narrower than HSE06's, which may itself be too narrow."]}, "run_times": {"relaxation_and_ground_state": ["The learned potential PET-MAD, first guess at the structure, which DFT may not use (52 atoms): 23 s on 4 vCPUs (Intel Xeon).", "r²SCAN+rVV10 single point, 2 runs (52 atoms, 16 k-points, spin-polarised): 11 to 16 s each on 16 vCPUs.", "r²SCAN+rVV10 relaxation, 5 runs (52 atoms): from 7 s (18 k-points, 2 steps) to 21 s (16 k-points, 13 steps) on 16 vCPUs, summing to 68 s.", "r²SCAN+rVV10 single point with band energies, 2 runs (52 atoms, 18 k-points): 10 s (bands at 36 k-points) and 12 s (bands at 5 k-points) on 16 vCPUs.", "Together these used 33 vCPU-minutes."]}}